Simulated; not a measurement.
{"material": "amorphous Hf₂Nb₂O₉ on GaN", "family": "amorphous insulators on GaN and silicon carbide", "design": {"channel": "GaN", "host": "Hf", "guest": "Nb", "share": 0.5, "nitrogen": 0}, "what": "one cell of amorphous Hf₂Nb₂O₉", "formula": "Hf16Nb16O72", "method": "Quenched from the melt with the learned potential PET-MAD, which also gave the vibrations, and relaxed with its cell in r²SCAN (our DFT code). The gap with vibrations is from one snapshot, so its difference from the gap at rest is noisy. A gap is at Γ. It passes over one filled level for every 20 anions, and up to as many empty ones that are spread over fewer than ten atoms. The number of empty levels that are passed over is 0 in r²SCAN, 0 in HSE06, and in dielectric-dependent PBE0 0 at rest and 1 in the snapshot. So those four gaps may not all end on the same level. With no empty level passed over in each, and the same filled ones, the gaps would be 3.62, 4.68, 5.23 and 4.93 eV. Our DFT code is version 0.2.0, and VASP is version 6.6.1, in our patched build r10. PET-MAD gives forces in two ways, as the gradient of its energy and by a quicker direct prediction, which needn't agree with it. This cell was quenched with the gradient, and the glasses in the method's own check against measurements with the direct forces. The optical permittivity is from r²SCAN in VASP.", "check_against_measurements": {"summary": "Barriers for holes were compared with 18 photoemission values from three groups, mostly of simple oxides on GaN. A change of insulator within one group's values was 0.63 eV off, against 1.03 eV for predicting no change, but among the metal oxides alone it was hardly better than predicting no change. Barriers for electrons failed the same check (1.6 eV off, no better than no change), and oxynitrides, the interface's own dipole and the other properties are unchecked.", "properties": {"barrier for holes": {"bar": "missed, with an error in a change of 0.63 eV, where 0.5 was allowed and predicting no change gives 1.03", "least_change_taken_as_resolved": "0.65 eV"}}, "failed": {"barrier for electrons": "an error in a change of 1.63 eV, against a bar of 0.50 and 1.60 for predicting no change"}}, "known_limit": "Against 12 measured cases on GaN and SiC, ten of this method's conduction edges were within about 0.8 eV, as often high as low. MgO's was about 3 eV too low, and that of an oxide of Al and Ti 1.5 eV too high. So a change in the barrier for electrons between insulators was no better than predicting none.", "caveats": ["By our own rule, a cell is partly crystallised if its cations' strongest Bragg peak is over half a perfect crystal's. Glassy ones have 0.15 to 0.4 of it, and some lie between.", "The hybrid's gaps of these glasses can miss those of real films by about 2 eV either way. Silica's is 9.9 eV against a measured 8.9 (Afanas'ev and Stesmans, 2000), and MgO's barriers on GaN are 2.3 eV for holes and 0.1 for electrons, against a measured 1.2 and 2.8 (Supardan and colleagues, 2019)."], "quench_ps": 13.8, "partly_crystallised": false, "density_g_cm3": 6.438, "optical_permittivity_zz": 4.416, "gap_ev": {"r2scan": 3.619, "hse06": 4.681, "dielectric_dependent_pbe0": 5.232, "dielectric_dependent_pbe0_with_vibrations": null}, "cations": {"Hf": {"anions_around": 6.25, "median_bond_angstrom": 2.091}, "Nb": {"anions_around": 5.5, "median_bond_angstrom": 1.943}}, "largest_force_left_ev_angstrom": 0.057, "structure_from_learned_potential": {"lattice_angstrom": [[11.245, 0.0, 0.0], [0.0, 11.245, 0.0], [0.0, 0.0, 11.245]], "sites_fractional": [["Hf", 0.1867, 0.9267, 0.6508], ["Hf", 0.0867, 0.0999, 0.3424], ["O", 0.2224, 0.818, 0.5057], ["O", 0.1008, 0.1183, 0.156], ["O", 0.635, 0.8903, 0.6267], ["O", 0.7256, 0.4487, 0.1753], ["O", 0.8603, 0.1818, 0.6724], ["Nb", 0.7699, 0.6452, 0.2724], ["O", 0.184, 0.8358, 0.9866], ["O", 0.4745, 0.2254, 0.8701], ["Hf", 0.5191, 0.1109, 0.2952], ["O", 0.5125, 0.4819, 0.3004], ["O", 0.206, 0.6149, 0.9617], ["Nb", 0.3791, 0.5864, 0.322], ["Hf", 0.7715, 0.1637, 0.5168], ["Hf", 0.876, 0.2574, 0.8474], ["O", 0.9547, 0.1846, 0.46], ["O", 0.7612, 0.7976, 0.3385], ["O", 0.0688, 0.5048, 0.1174], ["O", 0.4095, 0.4006, 0.5282], ["O", 0.0467, 0.244, 0.7638], ["Hf", 0.2776, 0.7223, 0.0956], ["Nb", 0.3192, 0.2077, 0.8126], ["O", 0.8136, 0.9719, 0.53], ["Nb", 0.8255, 0.3402, 0.2499], ["O", 0.4905, 0.8307, 0.4669], ["O", 0.0776, 0.5591, 0.7887], ["Nb", 0.9169, 0.8463, 0.5831], ["O", 0.2576, 0.5409, 0.6594], ["O", 0.3521, 0.7574, 0.2828], ["O", 0.284, 0.1101, 0.9831], ["O", 0.7409, 0.2936, 0.3845], ["O", 0.1721, 0.1005, 0.5166], ["O", 0.8255, 0.7109, 0.5766], ["Nb", 0.335, 0.8835, 0.4102], ["O", 0.6423, 0.0724, 0.4263], ["Nb", 0.4193, 0.5368, 0.6409], ["Nb", 0.0341, 0.1739, 0.6176], ["O", 0.0015, 0.8382, 0.4509], ["O", 0.2389, 0.5012, 0.3056], ["O", 0.5383, 0.0302, 0.0201], ["O", 0.3961, 0.5889, 0.1288], ["Nb", 0.2455, 0.1989, 0.1317], ["Nb", 0.8989, 0.0379, 0.104], ["O", 0.1716, 0.9395, 0.3112], ["O", 0.2392, 0.0482, 0.7806], ["O", 0.5597, 0.9326, 0.2667], ["Nb", 0.1075, 0.7186, 0.8495], ["O", 0.6909, 0.8005, 0.965], ["O", 0.8812, 0.2106, 0.1738], ["O", 0.6395, 0.198, 0.1838], ["O", 0.7568, 0.3969, 0.773], ["O", 0.3513, 0.2082, 0.6529], ["Hf", 0.3149, 0.2363, 0.4798], ["O", 0.1503, 0.3264, 0.5565], ["Hf", 0.6562, 0.8973, 0.4412], ["Nb", 0.0722, 0.5466, 0.2707], ["O", 0.2175, 0.3417, 0.0692], ["O", 0.7489, 0.9788, 0.1124], ["O", 0.8353, 0.6337, 0.1046], ["Nb", 0.5698, 0.1912, 0.0349], ["O", 0.735, 0.54, 0.3917], ["O", 0.4152, 0.1776, 0.1595], ["Hf", 0.5619, 0.5188, 0.1199], ["O", 0.2492, 0.8174, 0.7812], ["O", 0.046, 0.7933, 0.6958], ["O", 0.9328, 0.4559, 0.6146], ["O", 0.6509, 0.5471, 0.9594], ["O", 0.7002, 0.2418, 0.936], ["Hf", 0.1222, 0.4458, 0.9462], ["Nb", 0.0993, 0.4822, 0.6039], ["Nb", 0.4826, 0.8577, 0.6698], ["O", 0.9599, 0.7332, 0.9184], ["O", 0.3626, 0.9539, 0.5962], ["O", 0.9613, 0.3803, 0.9373], ["O", 0.0947, 0.5649, 0.47], ["O", 0.9767, 0.891, 0.1022], ["O", 0.4766, 0.2503, 0.3963], ["O", 0.4115, 0.8376, 0.048], ["O", 0.2379, 0.3459, 0.8429], ["O", 0.6212, 0.6887, 0.1808], ["O", 0.908, 0.1122, 0.9529], ["Hf", 0.023, 0.8391, 0.2672], ["Hf", 0.3153, 0.9392, 0.917], ["Hf", 0.6059, 0.3952, 0.8652], ["O", 0.0197, 0.0068, 0.6508], ["O", 0.3697, 0.0501, 0.387], ["O", 0.4661, 0.6942, 0.6937], ["O", 0.9599, 0.4198, 0.3089], ["O", 0.5241, 0.3675, 0.0344], ["O", 0.2219, 0.2269, 0.3141], ["O", 0.9452, 0.6659, 0.299], ["Hf", 0.5871, 0.3863, 0.4628], ["Hf", 0.78, 0.5406, 0.6437], ["O", 0.9425, 0.0083, 0.2876], ["O", 0.4004, 0.6209, 0.4758], ["Hf", 0.5899, 0.8749, 0.0994], ["O", 0.7878, 0.6318, 0.7892], ["Nb", 0.7908, 0.6753, 0.9504], ["O", 0.1418, 0.7089, 0.213], ["O", 0.4678, 0.4563, 0.7773], ["O", 0.6092, 0.5151, 0.5894], ["O", 0.4642, 0.9246, 0.8185], ["O", 0.6483, 0.2708, 0.5808]]}, "structure_after_r2scan": {"lattice_angstrom": [[11.133, -0.092, -0.127], [-0.092, 11.119, 0.046], [-0.127, 0.046, 11.45]], "sites_fractional": [["Hf", 0.1943, 0.9276, 0.6559], ["Hf", 0.086, 0.0995, 0.3445], ["O", 0.2233, 0.8163, 0.5135], ["O", 0.0979, 0.1132, 0.1573], ["O", 0.6432, 0.8908, 0.6261], ["O", 0.7153, 0.452, 0.1767], ["O", 0.8646, 0.1817, 0.6704], ["Nb", 0.7648, 0.6383, 0.27], ["O", 0.1904, 0.8474, 0.9889], ["O", 0.4793, 0.2224, 0.8678], ["Hf", 0.5183, 0.1105, 0.2989], ["O", 0.507, 0.4806, 0.2953], ["O", 0.2035, 0.6207, 0.9678], ["Nb", 0.3766, 0.5851, 0.3213], ["Hf", 0.7737, 0.1647, 0.5157], ["Hf", 0.8801, 0.254, 0.8426], ["O", 0.955, 0.1839, 0.4596], ["O", 0.7582, 0.7918, 0.3367], ["O", 0.0663, 0.503, 0.1164], ["O", 0.4111, 0.4029, 0.5206], ["O", 0.0553, 0.2381, 0.7634], ["Hf", 0.2725, 0.7281, 0.0998], ["Nb", 0.3201, 0.2148, 0.8113], ["O", 0.8189, 0.9713, 0.5252], ["Nb", 0.8141, 0.3342, 0.2437], ["O", 0.4922, 0.8317, 0.4672], ["O", 0.0864, 0.5638, 0.7893], ["Nb", 0.9208, 0.8459, 0.5836], ["O", 0.2612, 0.5409, 0.6528], ["O", 0.3494, 0.7595, 0.283], ["O", 0.2808, 0.1172, 0.9828], ["O", 0.7394, 0.2877, 0.3798], ["O", 0.1742, 0.1011, 0.5164], ["O", 0.8269, 0.7074, 0.5826], ["Nb", 0.3327, 0.88, 0.4144], ["O", 0.6385, 0.0708, 0.4335], ["Nb", 0.4252, 0.5371, 0.6362], ["Nb", 0.0392, 0.1771, 0.6155], ["O", 0.9998, 0.8326, 0.4523], ["O", 0.2326, 0.4978, 0.3086], ["O", 0.5157, 0.0274, 0.0189], ["O", 0.3855, 0.5874, 0.1311], ["Nb", 0.2438, 0.1967, 0.1303], ["Nb", 0.9006, 0.041, 0.0997], ["O", 0.1671, 0.9368, 0.3176], ["O", 0.2517, 0.0495, 0.7828], ["O", 0.5674, 0.9343, 0.2654], ["Nb", 0.1111, 0.7236, 0.8508], ["O", 0.693, 0.8044, 0.9694], ["O", 0.881, 0.2117, 0.1668], ["O", 0.6399, 0.2006, 0.1871], ["O", 0.7545, 0.3909, 0.7775], ["O", 0.345, 0.2209, 0.654], ["Hf", 0.3175, 0.2391, 0.4782], ["O", 0.1468, 0.3283, 0.5542], ["Hf", 0.6592, 0.8945, 0.4409], ["Nb", 0.0685, 0.544, 0.2664], ["O", 0.2181, 0.3435, 0.072], ["O", 0.7402, 0.9976, 0.0992], ["O", 0.8313, 0.6312, 0.1032], ["Nb", 0.5742, 0.1856, 0.037], ["O", 0.7266, 0.5337, 0.389], ["O", 0.4117, 0.1715, 0.1652], ["Hf", 0.5505, 0.5174, 0.1149], ["O", 0.2551, 0.8188, 0.788], ["O", 0.0505, 0.7934, 0.6972], ["O", 0.933, 0.4541, 0.6223], ["O", 0.641, 0.546, 0.9611], ["O", 0.7039, 0.2367, 0.9421], ["Hf", 0.1266, 0.4489, 0.9473], ["Nb", 0.0996, 0.486, 0.6014], ["Nb", 0.4902, 0.8611, 0.6707], ["O", 0.9602, 0.7367, 0.9163], ["O", 0.3686, 0.9576, 0.5973], ["O", 0.9649, 0.3807, 0.9287], ["O", 0.0884, 0.5643, 0.4673], ["O", 0.9636, 0.886, 0.1059], ["O", 0.48, 0.2504, 0.3973], ["O", 0.4176, 0.8284, 0.0487], ["O", 0.2425, 0.354, 0.8495], ["O", 0.6162, 0.6881, 0.177], ["O", 0.9153, 0.1107, 0.9497], ["Hf", 0.0144, 0.8377, 0.2707], ["Hf", 0.3321, 0.9458, 0.9232], ["Hf", 0.605, 0.3915, 0.8689], ["O", 0.0262, 0.0062, 0.6492], ["O", 0.3698, 0.0465, 0.387], ["O", 0.4688, 0.6947, 0.6911], ["O", 0.9501, 0.4177, 0.3011], ["O", 0.5213, 0.3578, 0.0353], ["O", 0.2213, 0.2267, 0.3157], ["O", 0.9392, 0.6616, 0.2976], ["Hf", 0.5919, 0.3921, 0.4579], ["Hf", 0.7797, 0.5384, 0.6539], ["O", 0.9383, 0.0081, 0.2857], ["O", 0.4036, 0.6223, 0.4713], ["Hf", 0.5919, 0.8739, 0.1021], ["O", 0.7788, 0.63, 0.7957], ["Nb", 0.7928, 0.6797, 0.9525], ["O", 0.1347, 0.7099, 0.2141], ["O", 0.472, 0.45, 0.7693], ["O", 0.611, 0.5197, 0.5867], ["O", 0.4749, 0.9222, 0.8178], ["O", 0.658, 0.2801, 0.5762]]}, "notes_on_the_results": {"why_null": "Values of dielectric_dependent_pbe0_with_vibrations that aren't known to be sound are left out."}, "run_times": ["r²SCAN and HSE06 on the channel's crystal in our DFT code (4 atoms): 11 s on 16 vCPUs (Intel Xeon).", "melt and quench of the insulator on the channel with PET-MAD, 10 runs (281 atoms): 867 to 1,239 s each on 16 vCPUs (AMD EPYC, Intel Xeon).", "r²SCAN relaxation of the stack in our DFT code, 10 runs (371 atoms): 460 to 1,117 s each on 16 vCPUs (AMD EPYC, Intel Xeon).", "melt, quench and vibrations of the glass with PET-MAD, on its energy's gradient, 6 runs (104 atoms): 3,554 to 3,708 s each on 4 vCPUs (AMD EPYC).", "r²SCAN relaxation of the glass in our DFT code, 6 runs (104 atoms): 164 to 990 s each on 16 vCPUs (AMD EPYC, Intel Xeon).", "levels of the glass in our DFT code, once with HSE06 and twice with dielectric-dependent PBE0, 6 runs (104 atoms): 339 to 436 s each on 16 vCPUs (AMD EPYC)."]}